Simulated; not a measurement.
{"formula": "YSc2Ir3", "space_group": "P4/mmm", "property": "Mössbauer parameters", "of": {"nucleus": "193Ir"}, "method": {"name": "r²SCAN", "program": "dft", "known_error": "These runs use's own PAW data, which differ from the ground state's."}, "notes": ["Spin–orbit coupling is left out, which can move the gradients at and beside Ir. In our tests it moved some heavy elements' by next to nothing, and Bi's in Bi₂Se₃ by over half."], "values": {"sites": {"Ir1": {"isomer_shift_mm_per_s": 1.09, "quadrupole_splitting_mm_per_s": 0.7, "Vzz_1e21_V_per_m2": 4.53, "asymmetry": 0, "Vzz_axis": "along c"}, "Ir2": {"isomer_shift_mm_per_s": 1.26, "quadrupole_splitting_mm_per_s": 1.39, "Vzz_1e21_V_per_m2": 9.03, "asymmetry": 0, "Vzz_axis": "along c"}}, "mean_isomer_shift_mm_per_s": 1.2}, "structure": {"cell": {"a": 3.231, "c": 10.139}, "sites": [["Y", "1a", 0, 0, 0], ["Sc", "2g", 0, 0, 0.3399], ["Ir", "1d", 0.5, 0.5, 0.5], ["Ir", "2h", 0.5, 0.5, 0.1854]], "relaxed_in": "r²SCAN", "starting_structure": "a calculated one from the Alexandria database"}, "ground_state": {"method": "r²SCAN", "program": "dft", "energy_above_hull_meV_per_atom": 24, "magnetic_order": "none"}, "notes_on_the_results": {"notes": ["The parameters are for atoms at rest. Velocities are for the γ ray of 73 keV. The splitting has the sign of eQVzz, for the ground level's tabulated quadrupole moment Q of +751 mb (Stone, IAEA, INDC(NDS)-0833, 2021). A site's number counts its element's sites in the structure's order.", "By Löwdin's projections in the DFT code, Ir1's d orbitals hold 8.14 electrons, and dxy + dx²−y² − (dxz + dyz)/2 − dz² is −0.05, with z along the axis of Vzz; Ir2's d orbitals hold 8.13 electrons, and dxy + dx²−y² − (dxz + dyz)/2 − dz² is −0.05, with z along the axis of Vzz. These counts move charge from anions to cations, so they compare only between sites with like neighbours, and to about 0.03 electron. A positive imbalance makes Vzz more positive, but uneven p orbitals, which aren't counted, often outweigh it.", "The isomer shift is against Ir metal, from the density at the nucleus by a straight line that is fitted to the measured shifts of 7 sites. So few sites make the known error itself unsure, and five of them are complex ions, which we calculated in salts of our own choice."]}, "run_times": {"this_property": ["r²SCAN single point with electric field gradients (6 atoms, 3,888 k-points): 1.9 min on 4 vCPUs (Intel Xeon).", "r²SCAN single point with electric field gradients on a coarser k-mesh as a check (6 atoms, 1,800 k-points): 25 s on 4 vCPUs (Intel Xeon).", "r²SCAN single point (6 atoms, 864 k-points): 14 s on 4 vCPUs (AMD EPYC).", "Together these used 10 vCPU-minutes."]}}